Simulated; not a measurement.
{"formula": "Mg3Rh5", "space_group": "Cmmm", "property": "electric field gradients and quadrupole couplings", "method": {"name": "r²SCAN", "program": "dft", "known_error": "In our tests on 74 crystals, none a known magnet or with a U, 83 quadrupole couplings lay typically 10% from the measured ones, but small ones can be far off, and in four salts with nearly degenerate d orbitals Fe's Mössbauer splittings were mostly 1.6 to 3 times too large."}, "notes": ["The gradients are for atoms at rest. Vzz is the tensor's principal value of largest size. A coupling is the size of eQVzz/h, for the isotope's tabulated quadrupole moment Q (Stone, IAEA, INDC(NDS)-0833, 2021). A site's number counts its element's sites in the structure's order."], "caution": "Some of these results are doubtful; see the notes after them.", "structure": {"cell": {"a": 6.115, "b": 8.691, "c": 4.364}, "sites": [["Mg", "2a", 0, 0, 0], ["Mg", "4j", 0, 0.2511, 0.5], ["Rh", "2b", 0.5, 0, 0], ["Rh", "4e", 0.25, 0.25, 0], ["Rh", "4h", 0.254, 0, 0.5]], "relaxed_in": "r²SCAN", "starting_structure": "a calculated one from the Alexandria database"}, "values": {"sites": {"Mg1": {"Vzz_1e21_V_per_m2": 0.23, "asymmetry": 0.22, "Vzz_axis": "along a", "isotope": "25Mg", "quadrupole_coupling_size_MHz": 1.1, "highest_NQR_line_MHz": 0.327}, "Mg2": {"Vzz_1e21_V_per_m2": -0.16, "asymmetry": 0.21, "Vzz_axis": "along a", "isotope": "25Mg", "quadrupole_coupling_size_MHz": 0.764, "highest_NQR_line_MHz": 0.227}, "Rh1": {"Vzz_1e21_V_per_m2": -1.66, "asymmetry": 0.08}, "Rh2": {"Vzz_1e21_V_per_m2": 2.56, "asymmetry": 0.13}, "Rh3": {"Vzz_1e21_V_per_m2": -1.93, "asymmetry": 0.16}}}, "ground_state": {"method": "r²SCAN", "program": "dft", "energy_above_hull_meV_per_atom": 75, "magnetic_order": "antiferromagnetic", "kind_of_order_is_decided_in_this_method": false}, "notes_on_the_results": {"notes": ["At Rh1, Rh2 and Rh3, a coarser mesh of k-points may change the gradient by up to a quarter, or by 0.04 × 10²¹ V/m² where it is small.", "The gradients are those of the magnetic state, whose order, uneven filling of the orbitals or slight distortion can give a site a gradient or an asymmetry that the structure's symmetry forbids. Where it makes a site's atoms differ, the largest is given. Vzz runs from +1.67 to +2.56 at Rh2. An NQR line leaves out the hyperfine field of that order, which would split it.", "The remaining notes are on the crystal's structure and ground state.", "The magnetic order is undecided, since the lowest states are too close to rank with confidence. DFT often gives a metal weak moments that the real one lacks, so this one's may not be real.", "In its magnetic order, a distortion strains the crystal by up to 0.2%, which is averaged out in the structure that is given.", "The ground state leaves out spin–orbit coupling, which is strong on Rh, and can change or remove the moments, and with them the order and any gap."]}, "run_times": {"this_property": ["r²SCAN single point with electric field gradients, 2 runs (16 atoms, spin-polarised): 1.7 min (392 k-points) and 3.3 min (864 k-points) on 16 vCPUs (AMD EPYC)."]}}